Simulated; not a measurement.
{"formula": "Nb5Ga13", "space_group": "Cmmm", "property": "Seebeck coefficient against doping and temperature", "of": {"carriers": "electrons"}, "method": {"name": "Boltzmann equation at a constant relaxation time, on r²SCAN's bands with spin–orbit coupling", "program": "The DFT code and BoltzTraP2 26.3.1", "known_error": "In our tests on six undoped semimetals at 300 K, it had the wrong sign in four, and missed the measured coefficients by 9 to 177 μV/K. In later tests with the DFT code on ScAs and WSi₂, whose bands overlap by over 1 eV, it had the right signs, and missed their small coefficients by up to 7 μV/K. Our only test on a doped crystal whose bands overlap by over 0.1 eV in r²SCAN was Cu₃SbSe₄, which is really a semiconductor, and there it missed measured coefficients by up to 340 μV/K. Our checks add no k-points between the lines that a note describes, so a value can occasionally be off by several times what they show, above all where many bands cross near an edge, as in a supercell."}, "notes": ["Each mass is that of one parabolic band with as many electrons and the same conductivity or Seebeck coefficient. Those are of the electrons alone, and count the undoped crystal's own among them. The Seebeck mass is null where no such band was found.", "The values without an axis are for grains of all orientations side by side.", "While one sign of carrier conducts, the coefficient depends on how the relaxation time changes with energy, and not on its length. The second set of values has scattering in proportion to the density of states, which in doped crystals missed measurements by more, nearly always falling short, and sometimes had the wrong sign. Among undoped semimetals it had the measured sign in CoSi, NbP, NbAs, TaAs and ScAs, but on r²SCAN's bands not in Fe₂VAl.", "Doping only moves the Fermi level in the static crystal's bands, which is crude at 10²¹ per cm³. Phonon drag and polarons are left out, and whether the crystal can be so doped or so heated isn't calculated."], "caution": "Some of these results are doubtful; see the notes after them.", "structure": {"cell": {"a": 3.767, "b": 40.385, "c": 3.757}, "sites": [["Nb", "2a", 0, 0, 0], ["Nb", "4i", 0, 0.2161, 0], ["Nb", "4j", 0, 0.392, 0.5], ["Ga", "2c", 0.5, 0, 0.5], ["Ga", "4i", 0, 0.1116, 0], ["Ga", "4i", 0, 0.3354, 0], ["Ga", "4i", 0, 0.4455, 0], ["Ga", "4j", 0, 0.0547, 0.5], ["Ga", "4j", 0, 0.164, 0.5], ["Ga", "4j", 0, 0.2717, 0.5]], "relaxed_in": "r²SCAN", "starting_structure": "a measured one from the Crystallography Open Database"}, "values": {"net_doping_per_cm3": [1e+18, 1e+19, 1e+20, 1e+21], "seebeck_coefficient_microvolt_per_K": {"300 K": [12, 12, 12, 11], "600 K": [23, 23, 23, 24], "900 K": [33, 33, 34, 35]}, "seebeck_coefficient_with_scattering_by_density_of_states_microvolt_per_K": {"300 K": [1, 1, 1, -3], "600 K": [1, 1, 0, -4], "900 K": [5, 5, 4, 1]}, "seebeck_coefficient_by_axis_microvolt_per_K": {"a": {"300 K": [19, 19, 19, 18], "600 K": [37, 37, 37, 38], "900 K": [54, 54, 54, 55]}, "b": {"300 K": [13, 13, 13, 8], "600 K": [18, 18, 18, 19], "900 K": [24, 24, 24, 28]}, "c": {"300 K": [8, 8, 8, 8], "600 K": [15, 15, 15, 16], "900 K": [22, 22, 22, 25]}}, "conductivity_over_relaxation_time_1e18_per_ohm_m_s": {"300 K": [160, 160, 150, 140], "600 K": [160, 160, 150, 140], "900 K": [160, 160, 150, 140]}, "conductivity_over_relaxation_time_by_axis_1e18_per_ohm_m_s": {"a": {"300 K": [160, 160, 160, 140], "600 K": [160, 160, 160, 140], "900 K": [160, 160, 160, 140]}, "b": {"300 K": [80, 80, 79, 73], "600 K": [79, 79, 79, 74], "900 K": [78, 78, 78, 72]}, "c": {"300 K": [230, 230, 230, 220], "600 K": [230, 230, 230, 210], "900 K": [230, 230, 220, 210]}}, "undoped_seebeck_coefficient_microvolt_per_K": {"300 K": 12, "600 K": 23, "900 K": 33}, "undoped_seebeck_coefficient_with_scattering_by_density_of_states_microvolt_per_K": {"300 K": 1, "600 K": 1, "900 K": 5}, "undoped_seebeck_coefficient_by_axis_microvolt_per_K": {"a": {"300 K": 19, "600 K": 37, "900 K": 54}, "b": {"300 K": 13, "600 K": 18, "900 K": 24}, "c": {"300 K": 8, "600 K": 15, "900 K": 22}}, "undoped_conductivity_over_relaxation_time_1e18_per_ohm_m_s": {"300 K": 160, "600 K": 160, "900 K": 160}, "undoped_conductivity_over_relaxation_time_by_axis_1e18_per_ohm_m_s": {"a": {"300 K": 160, "600 K": 160, "900 K": 160}, "b": {"300 K": 80, "600 K": 79, "900 K": 78}, "c": {"300 K": 230, "600 K": 230, "900 K": 230}}, "undoped_carriers_of_each_sign_per_cm3": {"300 K": 3.2e+21, "600 K": 3.3e+21, "900 K": 3.4e+21}, "fermi_level_above_the_conduction_band_bottom_eV": {"300 K": [1.35, 1.35, 1.35, 1.4], "600 K": [1.35, 1.35, 1.36, 1.41], "900 K": [1.36, 1.36, 1.36, 1.42]}, "conductivity_mass_in_electron_masses": {"300 K": [2.1, 2.1, 2.1, 2.3], "600 K": [2.1, 2.1, 2.2, 2.3], "900 K": [2.2, 2.2, 2.2, 2.4]}, "seebeck_mass_in_electron_masses": {"300 K": [null, null, null, null], "600 K": [null, null, null, null], "900 K": [null, null, null, null]}, "overlap_of_these_bands_eV": 2.05}, "ground_state": {"method": "r²SCAN", "program": "dft", "energy_above_hull_meV_per_atom": 0, "magnetic_order": "none"}, "notes_on_the_results": {"notes": ["The undoped crystal's own electrons and holes change the coefficient by 10 μV/K or more up to 10²¹ per cm³ at 300 K, up to 10²¹ at 600 K and up to 10²¹ at 900 K, and the second set's often at heavier doping and lower temperature too. Those values, of which some even have their sign reversed, hang on the overlap, and on giving electrons and holes the same relaxation time. HSE06 gives these bands no gap.", "The bands have an overlap of 2.05 eV, against an overlap of 2.06 eV without spin–orbit coupling. A narrow gap or an overlap can change much with the method, and these results with it.", "The sums count the calculated bands' states within 1.2 eV of the band edges, with BoltzTraP2's limit on the Fermi function's argument (fd._FD_XMAX) set to 60. For the second set, our script finds the mean squared velocity at each energy in bins of 0.005 meV, on up to eight randomly shifted k-meshes.", "BoltzTraP2 interpolated the bands from 3,519 k-points that symmetry leaves distinct, and misses further points in and around the overlap by about 3 meV. The crystal's lattice planes lie up to 20.2 Å apart, so each k-point near a band edge was put on a line of 16 across the zone, at right angles to those planes. As a check, the sums were repeated with lines of half as many, and with a Fourier series that is smoother from one line to the next, and on a coarser mesh of the interpolated bands, each time with other random shifts. That changes the given tables of Seebeck coefficients and conductivities by 4% or less, with a coefficient's size taken as at least 86 μV/K and at most 500.", "If the real crystal has a gap, even HSE06 may leave it too narrow or closed, since the structure was relaxed without one, which can move the bonds that set it.", "The undoped values hang on the overlap, and the coefficient above all on the assumption that electrons and holes have the same relaxation time.", "No doping that was calculated gives the coefficient the carriers' own sign, so they have no power factor."]}, "run_times": {"this_property": ["r²SCAN+SOC single point with band energies, 7 runs (18 atoms, 216 k-points): from 68 s (bands at 42 k-points) to 1.8 min (bands at 132 k-points) on 16 vCPUs (AMD EPYC), summing to 11 min.", "r²SCAN+SOC single point with band energies, 17 runs (18 atoms, 216 k-points): from 85 s to 8.4 min (both of those: bands at 164 k-points) on 16 vCPUs (Intel Xeon), summing to 68 min.", "BoltzTraP2, band interpolation and Boltzmann transport, 3 runs (18 atoms, 30 bands, 3,519 irreducible k-points): 3.6 to 5.8 min each on 16 vCPUs, summing to 15 min.", "BoltzTraP2, band interpolation and Boltzmann transport (18 atoms, 30 bands, 1,894 irreducible k-points): 94 s on 4 vCPUs (AMD EPYC).", "Together these used 25 vCPU-hours."]}}